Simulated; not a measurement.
{"formula": "TlPb2TaO6", "space_group": "C2/m", "property": "effective masses", "method": {"name": "r²SCAN without spin–orbit coupling or phonons, as the bare bands' conductivity masses, averaged over each edge's carriers at 300 K", "program": "The DFT code and BoltzTraP2 26.3.1", "known_error": "In our tests against HSE06 with spin–orbit coupling, r²SCAN's mean masses were 8% off for the electrons of 12 semiconductors and 13% off for the holes of nine, which were mostly too light."}, "notes": ["A carrier's mass is the harmonic mean over directions.", "The distance to the next band is the least at one k-point, among the states within 0.1 eV of the edge.", "Spin–orbit coupling on its heavy atoms can change the masses markedly.", "Coordinates of k are in the reciprocal axes of the conventional cell.", "The remaining notes are on the crystal's structure and ground state.", "The gap in r²SCAN is typically 20 to 30% too narrow, by our tests."], "structure": {"cell": {"a": 9.976, "b": 5.839, "c": 6.003, "beta": 125.26}, "sites": [["Tl", "2a", 0, 0, 0], ["Pb", "4i", 0.2461, 0, 0.7202], ["Ta", "2d", 0, 0.5, 0.5], ["O", "4i", 0.2677, 0, 0.1848], ["O", "8j", 0.0552, 0.2596, 0.3269]], "relaxed_in": "r²SCAN", "starting_structure": "a calculated one, made by putting other elements into a structure from the Materials Project or the Crystallography Open Database and relaxing it with the learned potential PET-OMat"}, "values": {"electron_mass_mₑ": 0.34, "electron_masses_by_direction_mₑ": {"at 7° from the normal to the bc plane": 0.27, "along b": 0.36, "at 7° from c": 0.45}, "electron_density_of_states_mass_mₑ": 0.34, "effective_density_of_conduction_states_at_300_K_per_cm3": 5.1e+18, "conduction_bottom_at": "zone-boundary point k = (1, 0, 0)", "distance_to_the_next_conduction_band_eV": 1.34, "hole_mass_mₑ": 1.3, "hole_masses_by_direction_mₑ": {"along b": 0.88, "along [10−1]": 1.1, "at 21° from the normal to the ab plane": 3.1}, "hole_density_of_states_mass_mₑ": 2.5, "effective_density_of_valence_states_at_300_K_per_cm3": 9.9e+19, "valence_top_at": "zone-boundary point k = (0.5, 0.5, 0)", "distance_to_the_next_valence_band_eV": 0.3}, "ground_state": {"method": "r²SCAN", "program": "dft", "energy_above_hull_meV_per_atom": 65, "magnetic_order": "none"}, "run_times": {"this_property": ["r²SCAN single point with band energies (10 atoms, 4×4×4 k-mesh, bands at 100 k-points): 16 s on 4 vCPUs (Intel Xeon).", "r²SCAN single point with band energies, 4 runs (10 atoms, 4×4×4 k-mesh): from 7 s (bands at 262 k-points) to 14 s (bands at 320 k-points) on 16 vCPUs (Intel Xeon), summing to 44 s.", "BoltzTraP2, band interpolation and Boltzmann transport (10 atoms, 3 bands, 596 irreducible k-points): 8 s on 4 vCPUs (AMD EPYC).", "Together these used 13 vCPU-minutes."]}}